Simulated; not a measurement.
{"formula": "La3Co2Zn9", "space_group": "Immm", "property": "electric field gradients and quadrupole couplings", "method": {"name": "r²SCAN", "program": "dft", "known_error": "In our tests on 74 crystals, none a known magnet or with a U, 83 quadrupole couplings lay typically 10% from the measured ones, but small ones can be far off, and in four salts with nearly degenerate d orbitals Fe's Mössbauer splittings were mostly 1.6 to 3 times too large."}, "notes": ["The gradients are for atoms at rest. Vzz is the tensor's principal value of largest size. A coupling is the size of eQVzz/h, for the isotope's tabulated quadrupole moment Q (Stone, IAEA, INDC(NDS)-0833, 2021). A site's number counts its element's sites in the structure's order.", "The gradients are those of the magnetic state, whose order, uneven filling of the orbitals or slight distortion can give a site a gradient or an asymmetry that the structure's symmetry forbids. Where it makes a site's atoms differ, the largest is given. An NQR line leaves out the hyperfine field of that order, which would split it.", "The remaining notes are on the crystal's structure and ground state.", "r²SCAN puts the magnetic metals Cr, Fe and Co too low in energy beside many of their compounds, so one that has been made can seem unstable, most of all where that element is among its competing phases.", "r²SCAN can give a metal moments that are too large, or that the real one lacks, and can choose the wrong order."], "caution": "Some of these results are doubtful; see the notes after them.", "values": {"sites": {"La1": {"Vzz_1e21_V_per_m2": -1.51, "asymmetry": 0.56, "isotope": "139La", "quadrupole_coupling_size_MHz": 7.52, "highest_NQR_line_MHz": 1.56}, "La2": {"Vzz_1e21_V_per_m2": 4.22, "asymmetry": 0.44, "isotope": "139La", "quadrupole_coupling_size_MHz": 21.0, "highest_NQR_line_MHz": 4.42}, "Co": {"Vzz_1e21_V_per_m2": 3.76, "asymmetry": 0.89, "Vzz_axis": "along b", "isotope": "59Co", "quadrupole_coupling_size_MHz": 38.2, "highest_NQR_line_MHz": 7.48}, "Zn1": {"Vzz_1e21_V_per_m2": -2.57, "asymmetry": 0.54, "isotope": "67Zn", "quadrupole_coupling_size_MHz": 7.57, "highest_NQR_line_MHz": 2.16}, "Zn2": {"Vzz_1e21_V_per_m2": 5.48, "asymmetry": 0.87, "isotope": "67Zn", "quadrupole_coupling_size_MHz": 16.2, "highest_NQR_line_MHz": 4.37}, "Zn3": {"Vzz_1e21_V_per_m2": -4.43, "asymmetry": 0.87, "isotope": "67Zn", "quadrupole_coupling_size_MHz": 13.1, "highest_NQR_line_MHz": 3.54}}}, "structure": {"cell": {"a": 4.422, "b": 9.025, "c": 13.144}, "sites": [["La", "2a", 0, 0, 0], ["La", "4i", 0, 0, 0.3047], ["Co", "4h", 0, 0.1983, 0.5], ["Zn", "2d", 0.5, 0, 0.5], ["Zn", "8l", 0, 0.2841, 0.1247], ["Zn", "8l", 0, 0.3548, 0.3414]], "relaxed_in": "r²SCAN", "starting_structure": "a calculated one from the Alexandria database"}, "ground_state": {"method": "r²SCAN", "program": "dft", "energy_above_hull_meV_per_atom": 92, "magnetic_order": "antiferromagnetic"}, "notes_on_the_results": {"notes": ["By Löwdin's projections, Co's d orbitals hold 7.83 electrons, and dxy + dx²−y² − (dxz + dyz)/2 − dz² is +0.03, with z along the axis of Vzz. These counts move charge from anions to cations, so they compare only between sites with like neighbours, and to about 0.03 electron. A positive imbalance makes Vzz more positive, but uneven p orbitals, which aren't counted, often outweigh it.", "At La1, La2, Zn1, Zn2 and Zn3, a coarser mesh of k-points may change the gradient by up to a quarter, or by 0.04 × 10²¹ V/m² where it is small.", "Where the asymmetry is near 1, Vzz's sign and axis say little."]}, "run_times": {"this_property": ["r²SCAN single point with electric field gradients, 2 runs (28 atoms, spin-polarised): 99 s (120 k-points) and 2.0 min (216 k-points) on 16 vCPUs.", "r²SCAN single point (28 atoms, 288 k-points, spin-polarised): 3.5 min on 16 vCPUs (AMD EPYC).", "Together these used 1.9 vCPU-hours."]}}